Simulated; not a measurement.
{"formula": "Sr2Au3In6", "space_group": "P-62m", "property": "electric field gradients and quadrupole couplings", "method": {"name": "r²SCAN", "program": "dft", "known_error": "These runs use's own PAW data, which differ from the ground state's."}, "notes": ["The gradients are for atoms at rest. Vzz is the tensor's principal value of largest size. A coupling is the size of eQVzz/h, for the isotope's tabulated quadrupole moment Q (Stone, IAEA, INDC(NDS)-0833, 2021). A site's number counts its element's sites in the structure's order.", "Spin–orbit coupling is left out, which can move the gradients at and beside Au and In. In our tests it moved some heavy elements' by next to nothing, and Bi's in Bi₂Se₃ by over half.", "At Sr, In1 and In2, a coarser mesh of k-points may change the gradient by up to a quarter, or by 0.04 × 10²¹ V/m² where it is small."], "caution": "Some of these results are doubtful; see the notes after them.", "structure": {"cell": {"a": 8.511, "c": 4.555}, "sites": [["Sr", "2c", "1/3", "2/3", 0], ["Au", "3g", 0.3777, 0, 0.5], ["In", "3f", 0.2001, 0, 0], ["In", "3g", 0.6959, 0, 0.5]], "relaxed_in": "r²SCAN", "starting_structure": "a calculated one from the Alexandria database"}, "values": {"sites": {"Sr": {"Vzz_1e21_V_per_m2": -0.9, "asymmetry": 0.0, "isotope": "87Sr", "quadrupole_coupling_size_MHz": 6.67, "highest_NQR_line_MHz": 1.11}, "Au": {"Vzz_1e21_V_per_m2": -10.0, "asymmetry": 0.87, "Vzz_axis": "at right angles to c (towards a neighbouring In)", "isotope": "197Au", "quadrupole_coupling_size_MHz": 132, "highest_NQR_line_MHz": 74.0}, "In1": {"Vzz_1e21_V_per_m2": 5.2, "asymmetry": 0.67, "isotope": "115In", "quadrupole_coupling_size_MHz": 97.2, "highest_NQR_line_MHz": 15.6}, "In2": {"Vzz_1e21_V_per_m2": 12.4, "asymmetry": 0.11, "isotope": "115In", "quadrupole_coupling_size_MHz": 232, "highest_NQR_line_MHz": 38.6}}}, "ground_state": {"method": "r²SCAN", "program": "dft", "energy_above_hull_meV_per_atom": 15, "magnetic_order": "none"}, "notes_on_the_results": {"notes": ["At Au, a coarser mesh of k-points changes the gradient by 9%.", "By Löwdin's projections in the DFT code, Au's d orbitals hold 9.64 electrons, and dxy + dx²−y² − (dxz + dyz)/2 − dz² is +0.01, with z along the axis of Vzz. These counts move charge from anions to cations, so they compare only between sites with like neighbours, and to about 0.03 electron. A positive imbalance makes Vzz more positive, but uneven p orbitals, which aren't counted, often outweigh it.", "The gradient at Au is less sure than the known error says. Those of linear gold(I) were 11 to 38% too small, and those of square-planar gold(III) up to 1.9 mm/s off, most of all where the measured one is near zero.", "Where the asymmetry is near 1, Vzz's sign and axis say little."]}, "run_times": {"this_property": ["r²SCAN single point with electric field gradients (11 atoms, 896 k-points): 44 s on 4 vCPUs (Intel Xeon).", "r²SCAN single point with electric field gradients on a coarser k-mesh as a check (11 atoms, 396 k-points): 68 s on 4 vCPUs (Intel Xeon).", "r²SCAN single point (11 atoms, 396 k-points): 46 s on 4 vCPUs (AMD EPYC).", "Together these used 11 vCPU-minutes."]}}